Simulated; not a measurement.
{"formula": "CoNiZnGe", "space_group": "F-43m", "property": "relaxed structure and formation energy", "method": {"name": "r²SCAN", "program": "dft", "known_error": "On magnetic metals in our tests, it missed measured formation enthalpies by 0.08 eV per atom and volumes by 2% on average. Its competing phases and elements may have used any of our builds. Put on one zero, their energies agreed within 0.13 meV per atom in nine of ten, but about one magnetic run in fifty ended in another state."}, "notes": ["A learned potential took the relaxation's first steps, and DFT finished it. No distortion of lower symmetry was looked for, except any that an order of spins or orbitals brings, so the crystal may be unstable against one.", "The hull is built from a list of measured and predicted phases of these elements, in the same method. Most of those were relaxed by a learned potential and then loosely by DFT, which in a few left the potential's cell as it was.", "In our tests the cohesive energies of 22 transition metals missed by 0.4 eV per atom on average, and a compound carries its elements' errors in proportion.", "The states at the Fermi level are averaged over about 0.1 eV.", "Our list of phases has no other structure of this formula, so none was compared.", "r²SCAN puts the magnetic metals Cr, Fe and Co too low in energy beside many of their compounds, so one that has been made can seem unstable, most of all where that element is among its competing phases. In our tests, the formation energies of CoSb, Co₂P, Zr₂Co, HfCo₂, FeGe, FeSi and Cr₃Si lay about 0.1 to 0.2 eV per atom above measured ones, but those of Pt's alloys with Cr or Fe (CrPt₃, FePt, FePt₃ and Fe₃Pt) lay about as far below.", "r²SCAN can give a metal moments that are too large, or that the real one lacks, and can choose the wrong order."], "values": {"formation_energy_eV_per_atom": -0.128, "energy_above_hull_meV_per_atom": 51, "cohesive_energy_eV_per_atom": 3.81, "band_gap_eV": 0.0, "states_at_fermi_level_per_eV_per_atom": 0.26, "unenhanced_sommerfeld_coefficient_mJ_per_K2_per_mol_of_atoms": 0.61, "density_g_per_cm3": 8.97, "volume_Å3_per_atom": 11.83, "magnetic_order": "ferromagnetic", "kind_of_order_is_decided_in_this_method": true, "net_moment_μB_per_formula_unit": 1.43, "dimensions_of_bonding": 3, "is_polar": false, "nearest_neighbours_Å": {"Co–Ge": 2.49, "Co–Zn": 2.49, "Ni–Zn": 2.49}, "neighbours": {"Co": "4 Zn at 2.49 Å, 4 Ge at 2.49 Å and 6 Ni at 2.87 Å", "Ni": "4 Zn at 2.49 Å, 4 Ge at 2.49 Å and 6 Co at 2.87 Å", "Zn": "4 Co at 2.49 Å, 4 Ni at 2.49 Å and 6 Ge at 2.87 Å", "Ge": "4 Co at 2.49 Å, 4 Ni at 2.49 Å and 6 Zn at 2.87 Å"}, "lowest_mixture_of_other_formulas": [{"formula": "CoGe", "space_group": "Pnma", "share_of_atoms": 0.5, "formation_energy_eV_per_atom": -0.104, "structure_is_by_analogy": true}, {"formula": "NiZn", "space_group": "P4/mmm", "share_of_atoms": 0.5, "formation_energy_eV_per_atom": -0.254, "structure_is_from": "the Materials Project"}], "energy_above_that_mixture_meV_per_atom": 51}, "structure": {"cell": {"a": 5.742}, "sites": [["Co", "4a", 0, 0, 0], ["Ni", "4b", 0.5, 0.5, 0.5], ["Zn", "4c", 0.25, 0.25, 0.25], ["Ge", "4d", 0.75, 0.75, 0.75]], "relaxed_in": "r²SCAN", "before_relaxation": {"source": "a calculated one from the Alexandria database", "space_group": "I-4m2", "cell": {"a": 3.865, "c": 6.478}, "sites": [["Co", "2a", 0, 0, 0], ["Ni", "2b", 0, 0, 0.5], ["Zn", "2c", 0, 0.5, 0.25], ["Ge", "2d", 0, 0.5, 0.75]]}}, "notes_on_the_results": {"notes": ["The crystal's relaxation began in space group I-4m2 with 4 atoms in the primitive cell, and ended within 0.03 Å of the higher symmetry of space group F-43m.", "The formation energy is relative to ferromagnetic fcc Co (lower in r²SCAN than its usual form), ferromagnetic fcc Ni, hcp Zn and diamond Ge."]}, "run_times": {"relaxation_and_ground_state": ["The learned potential PET-OMat, first guess at the structure, which DFT may not use (4 atoms): 7 s on 4 vCPUs (Intel Xeon).", "r²SCAN single point, 16 runs: from 7 s (4 atoms, 200 k-points, spin-polarised) to 40 s (16 atoms, 216 k-points, spin-polarised, light settings) on 4 vCPUs (AMD EPYC), summing to 3.8 min.", "r²SCAN single point, 2 runs (spin-polarised): 12 s (8 atoms, 500 k-points, light settings) and 24 s (16 atoms, 432 k-points) on 16 vCPUs (AMD EPYC).", "r²SCAN relaxation, 2 runs (4 atoms, spin-polarised): 21 s (800 k-points, 6 steps) and 21 s (9×9×9 k-mesh, 5 steps) on 4 vCPUs (AMD EPYC).", "r²SCAN relaxation, 4 runs (spin-polarised): from 12 s (8 atoms, 392 k-points, 9 steps) to 19 s (16 atoms, 200 k-points, 5 steps) on 16 vCPUs, summing to 58 s.", "r²SCAN single point with band energies (4 atoms, 16×16×16 k-mesh, bands at 145 k-points, spin-polarised): 23 s on 4 vCPUs (AMD EPYC).", "Together these used 45 vCPU-minutes."]}}